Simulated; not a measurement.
{"formula": "HfPt", "space_group": "Cmcm", "property": "phonon-limited electrical resistivity", "method": {"name": "An attempt at harmonic phonons and their coupling to the electrons by linear response in PBEsol, with spin–orbit coupling", "program": "dft", "known_error": "In our tests on 16 heavy metals it gave 0.6 to 1.3 times the measured resistivities, and typically 0.85 times."}, "notes": ["The second relaxation has no spin–orbit coupling.", "It's in PBEsol since we don't run r²SCAN's linear response with spin–orbit coupling."], "values": {"resistivity_300K_microohm_cm": null}, "structure": {"cell": {"a": 3.381, "b": 10.321, "c": 4.277}, "sites": [["Hf", "4c", 0, 0.1421, 0.25], ["Pt", "4c", 0, 0.4074, 0.25]], "relaxed_in": "r²SCAN", "starting_structure": "a calculated one from the Materials Project"}, "ground_state": {"method": "r²SCAN", "program": "dft", "energy_above_hull_meV_per_atom": 0, "magnetic_order": "none"}, "notes_on_the_results": {"notes": ["No value is given. In PBEsol it has an imaginary harmonic phonon, of 1.5i meV at q = (0.5, 0.5, 0.5) in the reciprocal axes of the cell that is given, which is small enough to be an error of the meshes or the functional. Over the two modes of that frequency, Pt has 56% of the atoms' mean square displacement and Hf 44%. That displacement is 57% along a and 41% along c. Of the mean square motion between Pt and its nearest neighbours (Hf and Pt), 3% is along the bonds and the rest across them. The interpolated phonons have a larger imaginary one, of 2.7i meV, which may be a real instability or the interpolation's fault. There were 3 runs, in which the phonons' mesh, the k-points and the Fermi surface's mesh stood for supercells of the following widths. At 13, 38 and 103 Å, some phonons came out imaginary between the calculated wavevectors. At 14, 29 and 115 Å, a calculated phonon was imaginary, at 1.6i meV. At 17, 33 and 100 Å, a calculated phonon was imaginary, at 1.5i meV. No larger mesh was tried, by our limits on a calculation's memory and time. For the linear response, the crystal was first relaxed again in PBEsol, where its volume is 1.8% smaller."]}, "run_times": {"this_property": ["PBEsol single point (4 atoms, 144 k-points): 5 s on 4 vCPUs (AMD EPYC).", "PBEsol relaxation (4 atoms, 540 k-points, 6 steps): 13 s on 4 vCPUs (AMD EPYC).", "PBEsol relaxation (4 atoms, 3,000 k-points, 6 steps): 14 s on 16 vCPUs (AMD EPYC).", "PBEsol+SOC DFPT electron–phonon coupling with its ground state, Boltzmann resistivity and Eliashberg equations, completed despite an imaginary phonon, 3 runs (4 atoms): from 30 min (288 k-points, 36-point q-mesh, 18,432-point fine k- and q-mesh) to 40 min (384 k-points, 48-point q-mesh, 10,368-point fine k- and q-mesh) on 60 vCPUs (Intel Xeon), summing to 1.7 h.", "Together these used 101 vCPU-hours."]}}